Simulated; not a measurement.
{"series": "CCHCH2CHCCH2CH2CO* + O* → CCHCH2CHCCHCH2CO* + OH*, on the clean faces of conductors", "what_changes": "the face", "about": "These values are gathered from the members' own records, and the series may have further members that aren't given here. A pair of members is compared in the methods that have both. The methods disagree on it if two put it in opposite orders, each by more than any stated margin, and it's otherwise too close to tell if one is within that margin. Signs are counted likewise. A percentage is null where the mean size is within the margin. Agreement between methods doesn't show that they're right.", "quantities": [{"quantity": "the reaction's energy, in eV", "methods_and_checks": ["Plane-wave PAW DFT. rev-vdW-DF2 made the structures and vibrations, from starts that learned potentials proposed, and r²SCAN+rVV10, optB88-vdW and RPBE are single points on those structures. optB88-vdW is close kin to rev-vdW-DF2, so their agreement shows little, and RPBE has no dispersion, so it binds large fragments too weakly. A star marks what is adsorbed. Each fragment is alone in its cell on a clean face, where a film that grows is crowded and rough. Energies are electronic, with no zero-point energy unless they say so. Against 9 binding energies of H, O and small molecules on Ru, Rh and Ir, derived from measurements, the mean absolute error was 0.33 eV (29% of the mean size) in rev-vdW-DF2, 0.49 (43%) in r²SCAN+rVV10, 0.33 (29%) in optB88-vdW and 0.29 (25%) in RPBE. In rev-vdW-DF2, all of them were too strong. RPBE's error is mostly that of NH₃ and two alkanes, which it binds too weakly or not at all. In rev-vdW-DF2, 7 differences between them of over 0.2 eV (0.61 on average) were 25% off, and 100% had the right sign. So rev-vdW-DF2 missed our pass mark (0.2 eV and 25%, with differences under 50% off and 85% right in sign). Trends between faces are barely tested. No measured case had a halogen, a precursor or a large ligand, or was on Mo or a compound."], "members": [{"member": "Ir(111)", "rev-vdW-DF2": 0.21, "r²SCAN+rVV10": 0.13, "optB88-vdW": 0.26, "RPBE": 0.24}, {"member": "Pt(111)", "rev-vdW-DF2": 0.04, "r²SCAN+rVV10": 0.02, "optB88-vdW": 0.1, "RPBE": 0.05}], "agreement": {"margin": 0.05, "all methods but RPBE": {"on_each_member's_sign": {"agree": 1, "disagree": 0, "too_close_to_tell": 1}, "on_each_pair's_order": {"agree": 1, "disagree": 0}}, "all methods": {"on_each_member's_sign": {"agree": 1, "disagree": 0, "too_close_to_tell": 1}, "on_each_pair's_order": {"agree": 1, "disagree": 0}}, "r²SCAN+rVV10 against rev-vdW-DF2": {"on_each_member's_sign": {"agree": 1, "disagree": 0, "too_close_to_tell": 1}, "on_each_pair's_order": {"agree": 1, "disagree": 0}, "mean_difference": -0.05, "mean_absolute_difference_as_percent_of_the_mean_size": 40.0, "mean_absolute_difference_in_changes_between_members_as_percent_of_their_mean_size": 35.3}, "optB88-vdW against rev-vdW-DF2": {"on_each_member's_sign": {"agree": 1, "disagree": 0, "too_close_to_tell": 1}, "on_each_pair's_order": {"agree": 1, "disagree": 0}, "mean_difference": 0.055, "mean_absolute_difference_as_percent_of_the_mean_size": 44.0, "mean_absolute_difference_in_changes_between_members_as_percent_of_their_mean_size": 5.9}, "RPBE against rev-vdW-DF2": {"on_each_member's_sign": {"agree": 1, "disagree": 0, "too_close_to_tell": 1}, "on_each_pair's_order": {"agree": 1, "disagree": 0}, "mean_difference": 0.02, "mean_absolute_difference_as_percent_of_the_mean_size": 16.0, "mean_absolute_difference_in_changes_between_members_as_percent_of_their_mean_size": 11.8}}}, {"quantity": "the barrier, as the rise from the reactants to the highest of them, the top and the products, in eV", "methods_and_checks": ["Plane-wave PAW DFT. rev-vdW-DF2 made the structures and vibrations, from starts that learned potentials proposed, and r²SCAN+rVV10, optB88-vdW and RPBE are single points on those structures. optB88-vdW is close kin to rev-vdW-DF2, so their agreement shows little, and RPBE has no dispersion, so it binds large fragments too weakly. A star marks what is adsorbed. Each fragment is alone in its cell on a clean face, where a film that grows is crowded and rough. Energies are electronic, with no zero-point energy unless they say so. Against 15 barriers of small molecules on Ru, Rh, Ir and NiAl, derived from measurements (three are those of functionals that match molecular beams, one of them RPBE), the mean absolute error was 0.41 eV (46% of the mean size) in rev-vdW-DF2, 0.50 (55%) in r²SCAN+rVV10, 0.35 (39%) in optB88-vdW and 0.16 (18%) in RPBE. On average rev-vdW-DF2 put the 7 from the gas 0.56 eV (77%) too low, the 5 splittings on the surface 0.29 eV (31%) too low and the 3 recombinations 0.28 eV (22%) too high. In rev-vdW-DF2, 29 differences between them of over 0.2 eV (0.87 on average) were 58% off, and 86% had the right sign. So rev-vdW-DF2 missed our pass mark (0.2 eV and 25%, with differences under 50% off and 85% right in sign). RPBE met it. Trends between faces are barely tested. No measured case had a halogen, a precursor or a large ligand, or was on Mo or a silicide."], "members": [{"member": "Ir(111)", "rev-vdW-DF2": 1.31, "r²SCAN+rVV10": 1.34, "optB88-vdW": 1.4, "RPBE": 1.41}, {"member": "Pt(111)", "rev-vdW-DF2": 1.49, "r²SCAN+rVV10": 1.64, "optB88-vdW": 1.49, "RPBE": 1.55}], "agreement": {"margin": 0.05, "all methods but RPBE": {"on_each_member's_sign": {"agree": 2, "disagree": 0}, "on_each_pair's_order": {"agree": 1, "disagree": 0}}, "all methods": {"on_each_member's_sign": {"agree": 2, "disagree": 0}, "on_each_pair's_order": {"agree": 1, "disagree": 0}}, "r²SCAN+rVV10 against rev-vdW-DF2": {"on_each_member's_sign": {"agree": 2, "disagree": 0}, "on_each_pair's_order": {"agree": 1, "disagree": 0}, "mean_difference": 0.09, "mean_absolute_difference_as_percent_of_the_mean_size": 6.4, "mean_absolute_difference_in_changes_between_members_as_percent_of_their_mean_size": 66.7}, "optB88-vdW against rev-vdW-DF2": {"on_each_member's_sign": {"agree": 2, "disagree": 0}, "on_each_pair's_order": {"agree": 1, "disagree": 0}, "mean_difference": 0.045, "mean_absolute_difference_as_percent_of_the_mean_size": 3.2, "mean_absolute_difference_in_changes_between_members_as_percent_of_their_mean_size": 50.0}, "RPBE against rev-vdW-DF2": {"on_each_member's_sign": {"agree": 2, "disagree": 0}, "on_each_pair's_order": {"agree": 1, "disagree": 0}, "mean_difference": 0.08, "mean_absolute_difference_as_percent_of_the_mean_size": 5.7, "mean_absolute_difference_in_changes_between_members_as_percent_of_their_mean_size": 22.2}}}]}